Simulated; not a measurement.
{"formula": "Ca8AsP3I4", "space_group": "R-3m", "property": "point defect", "of": {"defect": "Mn on Ca's site", "site": ["Ca", "18h", 0.1648, 0.8352, 0.6026]}, "method": {"name": "r²SCAN+rVV10 supercell at one k-point, searched from several starting structures in PBEsol, corrected for its size, and set against HSE06's band edges", "program": "VASP 6.6.1, with our DFT code for the band edges and the permittivity, and pydefect 0.10.1 for the correction", "known_error": "Twenty-nine levels of Ti to Cu, nearly all in tetrahedral semiconductors, were 0.2 eV from measured ones on average, but both in gaps of over 3.5 eV were 0.8 too high; formation energies were 0.5 eV off for Schottky and Frenkel pairs, nearly all in halides, and a like calculation of neutral oxygen vacancies was 0.8 eV off."}, "notes": ["Charges from +3 to −1 were calculated, in a supercell of 64 atoms whose images lie 12.4 Å apart. There, at one mean-value k-point, away from Γ, VASP relaxed 29 defect structures with PBEsol, and then, with r²SCAN+rVV10, the best at each charge that the defect held. A relaxation stops, often at its first step in the second functional, once it is predicted to gain under 4 meV more in the first or 8 meV in the second, and that gain is counted. One that runs out of steps may have up to 50 meV left. The size correction (after Kumagai and Oba) uses a static permittivity of 9.9 to 11.7 by axis. Of two sites it is on the one that is lowest at a charge of +3, by 0.00 eV in PBEsol. Its other charges were started only there, and on another site its levels may differ.", "Where Mn has a partly filled d or f shell, its levels are less sure, since r²SCAN misplaces such a shell.", "Only the nearest neighbours are listed, so longer bonds may be left out.", "The remaining notes are on the crystal's structure and ground state.", "The gap in r²SCAN+rVV10 is typically 20 to 30% too narrow, by our tests."], "caution": "Some of these results are doubtful; see the notes after them.", "values": {"host_band_gap_eV": 2.27, "stable_charges": [1, 0], "transition_levels": [{"charges": "+1/0", "above_valence_band_eV": 0.34, "below_conduction_band_eV": 1.93}], "formation_energy_with_fermi_level_at_valence_band_top_eV": {"+2": 0.49, "+1": 0.44, "0": 0.78, "-1": 3.17}, "formation_energy_with_fermi_level_in_mid_gap_eV": 0.78, "growth_for_these_energies": {"favours_the_defect": "most", "chemical_potentials_from_elements_at_0_K_eV": {"Mn": 0.0, "Ca": -1.26}, "in_equilibrium_with": ["solid Ca₂AsI from the Materials Project", "solid Ca₂PI from the Materials Project", "solid Ca₃AsI₃ from the Materials Project", "solid CaMn₂P₂ from the Materials Project"]}, "unpaired_electrons": {"+1": 4, "0": 5}, "capture_of_a_carrier": {"charge_before": 1, "captures": "electron", "zero_phonon_line_eV": 1.93, "relaxation_energy_eV": 0.36, "mean_phonon_energy_meV": 32, "huang_rhys_factor": null, "classical_barrier_to_nonradiative_capture_eV": null, "emission_peak_if_radiative_eV": 1.57, "emission_width_at_300_K_eV": 0.34}}, "structure": {"cell": {"a": 8.6, "c": 22.118}, "sites": [["Ca", "6c", 0, 0, 0.2697], ["Ca", "18h", 0.1648, 0.8352, 0.6026], ["As", "3a", 0, 0, 0], ["P", "9e", 0.5, 0, 0], ["I", "3b", 0, 0, 0.5], ["I", "9d", 0.5, 0, 0.5]], "relaxed_in": "r²SCAN+rVV10", "starting_structure": "a calculated one from the Alexandria database"}, "ground_state": {"method": "r²SCAN+rVV10", "program": "our DFT code", "energy_above_hull_meV_per_atom": 1, "magnetic_order": "none"}, "notes_on_the_results": {"notes": ["Aligned by the mean electrostatic potential, HSE06's valence-band top lies 0.25 eV below r²SCAN+rVV10's, and its conduction-band bottom 0.19 eV above r²SCAN+rVV10's, whose gap is 1.83 eV with the supercell's settings. These values leave out spin–orbit coupling, which narrows the ground state's gap by 0.06 eV. Unless it is said below, a deep level stays put while those edges move, so its depth changes by that edge's shift.", "No negative state was found to be stable in the gap (though the crossing (0/−1) lies only 0.13 eV inside the conduction band).", "At a charge of +1, with four unpaired electrons and 93% of the atoms' spin on one Mn, it has 2 P at 2.35 Å and 1 As at 2.47 Å, where Ca had 2 P at 2.85 Å, 1 As at 2.88 Å and 3 I at 3.34 to 3.37 Å (of which 3 I are now 3.96 to 4.10 Å away), and lies 0.9 Å off the site. At a charge of 0, with five unpaired electrons and 97% of the atoms' spin on one Mn, it has 2 P at 2.44 Å and 1 As at 2.55 Å, where Ca had 2 P at 2.85 Å, 1 As at 2.88 Å and 3 I at 3.34 to 3.37 Å (of which 3 I are now 3.94 to 4.04 Å away), and lies 0.8 Å off the site.", "At a charge of +1 the defect can capture an electron from the conduction-band bottom, which frees 1.93 eV. The atoms then move, by 1.8 amu^½ Å in mass-weighted distance, and give 0.36 eV to phonons, so the emission peaks at 1.57 eV. Of that relaxation, 0.13 eV is the correction for the cell's size, mostly for the ions' polarisation beyond it. The motion and its forces are only those within the cell. By the forces that set off that motion, the phonons' mean energy is 32 meV. That makes the band 0.25 eV wide at half its height in the cold, and 0.34 eV at 300 K. The classical barrier to capture and the Huang–Rhys factor are too sensitive to the small forces that were left on the initial structure to be given. Any error in HSE06's gap passes into these energies. Stiff modes rule the phonons' mean energy, so a Huang–Rhys factor made from it would be a lower bound. This isn't the light of a transition within Mn's own d or f shells, which wasn't calculated. In our tests in GaN, this method's emission peaks were 0.15 to 0.9 eV too low.", "With the Fermi level at the valence-band top, the formation energy is 2.63 eV at a charge of +3. By these runs that charge is never stable, and in a larger cell the defect may not keep it.", "I₂ is taken as no richer than at 1000 K and 1 bar, and all else is at 0 K. Elemental Mn is taken as antiferromagnetic, body-centred cubic δ-Mn. That came out below α-Mn, the real form at room temperature, in the collinear magnetic orders that we calculated."]}, "run_times": {"this_property": ["Our DFT code, r²SCAN single point, 2 runs (16 atoms): 11 s (25 k-points) and 24 s (108 k-points) on 4 vCPUs (Intel Xeon).", "Our DFT code, r²SCAN single point with band energies (16 atoms, 25 k-points, bands at 35 k-points): 10 s on 16 vCPUs (Intel Xeon).", "Our DFT code, r²SCAN single point with band energies, 2 runs (16 atoms): 10 s (25 k-points, bands at 3 k-points) and 22 s (50 k-points, bands at 4 k-points) on 4 vCPUs (Intel Xeon).", "Our DFT code, HSE06 single point (16 atoms, 25 k-points): 54 s on 16 vCPUs (Intel Xeon).", "Our DFT code, r²SCAN DFPT Γ-point phonons, permittivity and Born charges with their ground state (16 atoms, 50 k-points, further k-points of its own for the field's response): 1.8 min on 16 vCPUs (Intel Xeon).", "pydefect, finite-size charge corrections, 31 runs: 2 to 3 s each on 4 vCPUs, summing to 64 s.", "Its runs, timed or not, include those on the perfect crystal, and any on an element, but not those behind its hull of competing phases."]}}